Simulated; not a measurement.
{"formula": "Pd2MnAl", "space_group": "P4/mmm", "property": "optical response and colour of a metal", "method": {"name": "r²SCAN", "program": "dft", "known_error": "In our tests on 21 metals, its reflectance near 633 nm missed the measured one by 4 percentage points in the median, but by 19 to 28 in copper, TiN and AuAl₂, and in an earlier test by 38 in VN."}, "notes": ["The spectrum is that of independent particles, without local fields or spin–orbit coupling. The free electrons' damping isn't calculated, but taken as 0.1 eV. The transitions between bands are smeared by 0.1 eV, and their lifetimes, which would smooth peaks and dips, are left out.", "A reflectance is a flat surface's at normal incidence, and the colour is that of its mirror reflection in daylight. They and ε are means over polarisations. The film is free-standing and has that mean ε, and the sunlight is AM1.5G. The sphere is far smaller than the wavelength, and a value for a range is a mean over photon energy.", "These are the figures of the magnetic order that is given, and can change much with that order. The plasma energy and colour can be far off if the moments are false.", "The lowest plasmon is taken as the first energy at which ε₁ rises through zero with an ε₂ under 2, or under 5 if that zero is sharp. The strongest peak of energy loss can lie far higher. Over 8 eV ε₁ often grazes zero, so the plasmon can be many eV wide, and another zero could have counted. Its energy hasn't been tested against measurement.", "The remaining notes are on the crystal's structure and ground state.", "r²SCAN can give a metal moments that are too large, or that the real one lacks, and can choose the wrong order."], "structure": {"cell": {"a": 2.89, "c": 6.944}, "sites": [["Pd", "2g", 0, 0, 0.2679], ["Mn", "1c", 0.5, 0.5, 0], ["Al", "1d", 0.5, 0.5, 0.5]], "relaxed_in": "r²SCAN", "starting_structure": "a calculated one from the Alexandria database"}, "values": {"unscreened_plasma_energy_of_free_electrons_eV": 4.0, "least_unscreened_plasma_energy_over_polarisations_eV": 2.95, "polarisation_of_plasmon_and_onset": "across c", "lowest_plasmon_eV": 14.69, "interband_onset_eV": null, "reflectance_percent": {"450 nm": 56, "550 nm": 55, "633 nm": 57, "650 nm": 58}, "permittivity_at_633_nm": {"ε1": -2.9, "ε2": 20}, "interband_ε2": {"0.5 eV": 43, "0.75 eV": 45, "1 eV": 37, "1.25 eV": 33, "1.5 eV": 33, "2 eV": 19, "3 eV": 13, "5 eV": 6.9}, "plasmonic_quality_−ε1/ε2_at_633_nm": 0.15, "colour_CIELAB": {"L*": 79, "a*": 1, "b*": -1, "C*": 1}, "sunlight_absorbed_by_an_opaque_piece_percent": 40, "daylight_through_a_10_nm_film_percent": 23, "width_of_hyperbolic_range_eV": 0.08, "absorption_of_a_small_sphere_in_water_um2_per_um3": {"400 to 700 nm": 15, "700 to 1350 nm": 5.2}, "mean_interband_ε2_from_800_to_2500_nm": 39}, "ground_state": {"method": "r²SCAN", "program": "dft", "energy_above_hull_meV_per_atom": 5, "magnetic_order": "antiferromagnetic"}, "notes_on_the_results": {"notes": ["The free electrons' plasma energy is 4.00 eV (4.4 across c and 2.9 along c). The plasmon is given for light polarised across c, where the crystal conducts best. That polarisation's ε₁ first rises through zero at 1.27 eV, but with an ε₂ of 19 that is too damped to count as a plasmon. The lowest zero that is sharp, or has little loss, is the plasmon at 14.69 eV.", "For light polarised across c, the ε₂ of the transitions between bands is already over 1 at 0.3 eV, the lowest energy that is looked at, so no onset is given. A clear window, in which it stays under 1 just above the plasmon, is looked for only where the plasmon lies under 5 eV.", "At 633 nm, by axis, ε is 2.5 + 19i across c and −14 + 20i along c. Depending on the polarisation, it reflects 51% across c and 69% along c, a contrast of 18 points.", "The absorption of a small sphere of it in water has no strong, clear peak between 0.5 and 5 eV, but rises to 59 μm² per μm³ by 5 eV. The sphere's plasmon needs ε₁ near −3.5 and a small ε₂.", "From 0.40 eV to 0.48 eV the crystal is hyperbolic: ε₁ is negative for one polarisation and positive for another, and in both larger in size than ε₂. The loss matters least at 0.42 eV, where ε is −82 + 71i across c and 46 + 40i along c. Its lower end is set by the positive ε₁, and just beyond it ε is 36 + 37i along c. Its upper end is set by the negative ε₁, and just beyond it ε is −57 + 58i across c."]}, "run_times": {"this_property": ["r²SCAN single point with independent-particle optics (8 atoms, 800 k-points, 400-point k-mesh for the optics, 122 bands, k·p interpolation between the k-points, spin-polarised): 4.6 min on 4 vCPUs (Intel Xeon)."]}}